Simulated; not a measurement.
{"formula": "KLiPuO3", "space_group": "P2_1/m", "property": "Bader charges", "method": {"name": "r²SCAN+U (U = 1 eV on Pu), with Bader's analysis of the density", "program": "our DFT code", "known_error": "In our tests on over 100 crystals, our DFT code's and VASP's mean charges of an element differed by 0.01 e in the median, and by about 0.3 e at most, in perchlorates, where our DFT code's match a calculation with all the electrons."}, "notes": ["Sites are numbered by element in the order of the structure's list, and are given only where an element's atoms differ by 0.05 e or more.", "A Bader charge is not an oxidation state: in a salt it's usually smaller, and in an alloy it also counts how the atoms share the space.", "Our own script averages the atoms' charges, and gives any maximum of the density on a bond between two like atoms of a non-metal or metalloid to those atoms.", "The values leave out spin–orbit coupling.", "The remaining notes are on the crystal's structure and ground state.", "r²SCAN+U can choose the wrong magnetic order, or give one to a crystal that really has none."], "caution": "The crystal's structure or ground state is in some doubt; see the notes after the results.", "values": {"mean_charges_e": {"K": 0.85, "Li": 0.87, "Pu": 2.35, "O": -1.35}, "charges_of_unlike_sites_e": {"O1": -1.43, "O2": -1.34, "O3": -1.29}, "mean_basin_volumes_Å3": {"K": 20.5, "Li": 2.8, "Pu": 17.2, "O": 17.6}}, "structure": {"cell": {"a": 7.442, "b": 3.539, "c": 7.55, "beta": 105.15}, "sites": [["K", "2e", 0.252, 0.25, 0.2979], ["Li", "2e", 0.9066, 0.25, 0.4286], ["Pu", "2e", 0.3367, 0.25, 0.8233], ["O", "2e", 0.0505, 0.25, 0.6743], ["O", "2e", 0.6397, 0.25, 0.3497], ["O", "2e", 0.6468, 0.25, 0.9703]], "relaxed_in": "r²SCAN+U (U = 1 eV on Pu)", "starting_structure": "a calculated one from the Alexandria database"}, "ground_state": {"method": "r²SCAN+U", "program": "our DFT code", "energy_above_hull_meV_per_atom": 48, "magnetic_order": "ferromagnetic", "kind_of_order_is_decided_in_this_method": false}, "notes_on_the_results": {"notes": ["The basins leave out 3% of the cell, where the density is under 0.001 electrons per bohr³.", "The remaining notes are on the crystal's structure and ground state.", "The ground state's moments on plutonium are the spins alone, without the orbital moments that spin–orbit coupling brings. The real moments on plutonium, and their order, may be quite different, or they may vanish.", "The magnetic order is undecided, since the lowest states are too close to rank with confidence.", "The gap depends on the order: in r²SCAN+U and on the same k-points, another state, with opposed spins and no net moment, has a gap that is 0.45 eV wider."]}, "run_times": {"this_property": ["Our DFT code, r²SCAN+U single point with Bader charges (12 atoms, 240 k-points, spin-polarised): 84 s on 16 vCPUs (Intel Xeon)."]}}